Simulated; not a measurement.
{"formula": "TmIr3B2", "space_group": "P6/mmm", "property": "surface energy and work function", "of": {"face": "(1 1 -2 1)", "termination": "half a plane of Ir, with TmIr2B2 at 1.02 Å beneath it as cut"}, "method": {"name": "r²SCAN on a slab", "program": "our DFT code", "known_error": "In our r²SCAN tests, work functions were 0.2 eV too low on average and up to 0.7 (37 faces of 16 crystals), and five elements' mean surface energies within 21% of measurement; compounds' are untested."}, "notes": ["The surface stress is rough: in our test on one face of a metal, it went from 0.8 to 1.9 N/m with the mesh and the thickness.", "The cut leaves half of one plane on each side, and a face that ends in a whole plane can have very different values.", "The slab is bare and stoichiometric. A learned potential (PET-OMat) chose its cut and starting positions, from which r²SCAN relaxed it. A reconstruction may have been missed, and no other thickness was tried.", "The values leave out spin–orbit coupling.", "The remaining notes are on the crystal's structure and ground state.", "Tm is calculated as trivalent, with its 4f electrons held in the core, so their moment and levels are left out. Its PAW file is pslibrary's, regenerated with an added f projector that was set by agreement with VASP.", "The ground state's values with spin–orbit coupling are our DFT code's without it, plus the changes that VASP finds in r²SCAN, since our DFT code can't add it with our PAW files that hold 4f electrons in the core."], "structure": {"cell": {"a": 5.42, "c": 3.112}, "sites": [["Tm", "1a", 0, 0, 0], ["Ir", "3g", 0.5, 0, 0.5], ["B", "2c", "1/3", "2/3", 0]], "relaxed_in": "r²SCAN", "starting_structure": "a calculated one from the Materials Project", "slab": {"atoms": 72, "thickness_A": 12.3, "surface_cell": {"a": 8.25, "b": 9.39, "gamma": 90.0}}}, "values": {"surface_energy_J_per_m2": 1.99, "work_function_eV": 4.79, "tensile_surface_stress_averaged_over_directions_N_per_m": 4.2, "outer_atoms_move_out_from_slab_middle_A": {"Ir": -0.51}}, "ground_state": {"method": "r²SCAN", "program": "our DFT code", "energy_above_hull_meV_per_atom": 5, "magnetic_order_without_4f_moments": "none"}, "notes_on_the_results": {"notes": ["The cut breaks 20.7 Tm–Ir (3.12 Å), 18.1 Ir–Ir (2.71 to 3.11 Å), 15.5 Ir–B (2.21 Å), 10.3 Tm–B (3.13 Å) and 2.6 Tm–Tm (3.11 Å) bonds per nm², for the two new faces together.", "Another cut of this face gives 2.04 J/m², as the mean of its two sides."]}, "run_times": {"this_property": ["The learned potential PET-OMat, first guess at the structure, which DFT may not use (6 atoms): 11 s on 4 vCPUs (AMD EPYC).", "The learned potential PET-OMat, screening and relaxations of candidate slabs, 3 runs (at most 112 atoms): from 38 s (1 face) to 4.6 min (11 faces) on 16 vCPUs (AMD EPYC), summing to 6.7 min.", "Our DFT code, r²SCAN relaxation in a fixed cell, 6 runs (cell with vacuum): from 34 s (18 atoms, 84 k-points, 5 steps) to 2.4 min (72 atoms, 20 k-points, 9 steps) on 16 vCPUs, summing to 7.7 min.", "Our DFT code, r²SCAN single point, 8 runs: from 12 s (12 atoms, 1,260 k-points) to 2.1 min (72 atoms, 42 k-points, cell with vacuum) on 16 vCPUs, summing to 8.3 min.", "Our DFT code, r²SCAN single point, 3 runs (6 atoms): from 19 s (2,100 k-points) to 67 s (2,592 k-points) on 4 vCPUs (Intel Xeon), summing to 2.5 min.", "Together these used 6.2 vCPU-hours.", "These runs were for 6 cuts of its faces together."]}}